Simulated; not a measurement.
{"formula": "Ba8PtAg2Au", "space_group": "P2/m", "property": "orbital make-up of the electronic states", "method": {"name": "r²SCAN, with Löwdin's projections of the states", "program": "our DFT code", "known_error": "In our tests on 61 crystals, our DFT code and VASP agreed within 0.05 eV on a centre and 1 point on a share nine times in ten, but another choice of orbitals often changes a share by 10 to 60% of itself, and typically moves a centre by 0.1 eV, or by 0.3 for an early metal's d and 0.7 for a metal's p."}, "notes": ["Our DFT code projects the states on free atoms' orbitals, made orthogonal by Löwdin's method, and our own script averages over energy, so counts and shares are approximate.", "A shell's centre is the mean energy of the middle 80% of its filled states, over all its element's atoms, and its marks are the means around their 10% and 90% points. Its count includes its share of the bonds, so a formally empty shell has one too.", "Energies are from the Fermi level, and states are counted down to −12 eV, or −17 for Ba 5p. A shell may have gaps between its marks, so its centre is a mean and needn't be a level. Weight in a distant band can pull a mark far out, and the centre too.", "Densities of states are of both spins, and are converged to about 5%, except beside narrow peaks and in dips. Those at the Fermi level are averaged over about 0.1 eV, so beside a steep edge they take in its tail.", "The rest of the states lies in shells that aren't named, such as most elements' outer s, or in no orbital, as between the atoms. Most metals' empty p shells aren't projected on, so their neighbours' counts and shares take in part of that weight.", "The empty d shell of Ba is projected on for the shares, and not for the counts.", "The d shell of Ba is wide enough to take in part of the neighbours' states, so its weight at the Fermi level can be too high.", "These states are calculated without spin–orbit coupling, which would split Au 5d, Ba 5p and Pt 5d."], "structure": {"cell": {"a": 7.713, "b": 9.65, "c": 7.922, "beta": 90.04}, "sites": [["Ba", "2m", 0.262, 0, 0.6933], ["Ba", "2n", 0.2725, 0.5, 0.6825], ["Ba", "4o", 0.2156, 0.2397, 0.1724], ["Pt", "1a", 0, 0, 0], ["Ag", "2l", 0.5, 0.2456, 0.5], ["Au", "1b", 0, 0.5, 0]], "relaxed_in": "r²SCAN", "starting_structure": "a calculated one from the Alexandria database"}, "values": {"filled_shells": {"Ba 5p": {"electrons_per_atom": 6.0, "centre_eV": -14.62, "lower_mark_eV": -14.8, "upper_mark_eV": -14.5}, "Pt 5d": {"electrons_per_atom": 9.5, "centre_eV": -3.13, "lower_mark_eV": -3.2, "upper_mark_eV": -3.0}, "Ag 4d": {"electrons_per_atom": 9.9, "centre_eV": -5.19, "lower_mark_eV": -5.3, "upper_mark_eV": -5.1}, "Au 5d": {"electrons_per_atom": 9.8, "centre_eV": -4.88, "lower_mark_eV": -4.9, "upper_mark_eV": -4.8}}, "states_at_the_fermi_level_per_eV_per_atom": 0.83, "mean_states_per_eV_per_atom_in_ranges_from_the_fermi_level": {"−1.5 to 0 eV": 0.61, "−0.3 to 0 eV": 0.62, "0 to 0.3 eV": 0.93, "0 to 1.5 eV": 1.52}, "shares_at_the_fermi_level_percent": {"Ba 5d": 65, "Pt 5d": 1, "the rest": 34}, "states_at_the_fermi_level_per_eV_per_atom_of_its_element": {"Ba 5d": 0.81, "Pt 5d": 0.055, "Ag 4d": 0.018, "Au 5d": 0.021}}, "ground_state": {"method": "r²SCAN", "program": "our DFT code", "energy_above_hull_meV_per_atom": 32, "magnetic_order": "none"}, "notes_on_the_results": {"notes": ["Within 1.5 eV of the Fermi level the density of states, per eV and atom and averaged over about 0.1 eV, is highest (2.34) at +0.65 eV. Unaveraged, it is under 0.002, as in a gap or a very light band, from about −2.43 to −1.43 eV."]}, "run_times": {"this_property": ["Our DFT code, r²SCAN single point with density of states, 2 runs (12 atoms, 100 k-points, 567-point k-mesh for the density of states): 75 to 82 s each on 16 vCPUs (AMD EPYC).", "Of these, the runs added for the analysis of the shells (methods run: r²SCAN) used 20 vCPU-minutes.", "Of these, the runs added for the analysis of the Fermi level (methods run: r²SCAN) used 22 vCPU-minutes.", "A calculation may also rest on runs that weren't added for it."]}}